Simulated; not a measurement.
{"material": "amorphous Zr₃₅Ta₂₈Nb₂₇Ge₁₀ oxide", "nominal_atomic_percent": {"Ge": 3.05, "Nb": 8.24, "O": 69.47, "Ta": 8.55, "Zr": 10.69}, "how_its_cells_were_made": "The learned potential PET-MAD-S 1.6 cooled 6 melts of about 99 atoms (starting temperature 4200 to 4500 K) at 92 to 98 K/ps, with its pressure corrected to DFT's, to 45% of their starting temperature, and then to 300 K in a few ps. VASP, in r²SCAN+rVV10 without spin, then relaxed each glass's atoms and volume at 0 K. Springs kept the hot anions from pairing. So fast a quench leaves more disorder than a real glass has, and the composition may really crystallise or unmix.", "cell": "Number 2 of 6. One cell's values scatter about the glass's.", "atoms_in_the_cell": {"Ge": 3, "Nb": 9, "O": 71, "Ta": 9, "Zr": 10}, "structure": {"method": "A learned potential's quench, last relaxed in r²SCAN+rVV10 by our DFT code.", "cubic_cell_side_angstrom": 11.459, "positions_angstrom": {"Ge": [[2.57, 10.85, 3.81], [1.44, 1.68, 2.25], [10.32, 10.55, 9.81]], "Nb": [[0.43, 8.52, 3.3], [5.57, 5.82, 4.57], [4.29, 9.36, 0.01], [10.05, 9.13, 6.73], [6.74, 1.72, 7.16], [6.05, 2.34, 1.66], [5.71, 9.47, 3.47], [1.48, 4.82, 2.99], [11.12, 2.63, 10.57]], "O": [[2.44, 2.8, 6.16], [11.46, 4.15, 2.07], [0.62, 6.21, 6.01], [5.27, 1.74, 6.13], [7.7, 3.28, 7.1], [2.49, 5.73, 1.74], [6.63, 0.9, 0.7], [2.76, 8.5, 10.33], [6.32, 10.37, 5.02], [6.82, 4.03, 10.05], [5.38, 9.89, 1.56], [7.51, 10.5, 2.84], [10.32, 8.68, 2.15], [0.91, 10.26, 3.88], [1.13, 6.82, 9.39], [8.66, 5.42, 0.34], [4.02, 3.84, 9.02], [10.29, 2.27, 6.21], [10.48, 7.94, 4.87], [6.1, 7.75, 3.67], [2.11, 10.7, 8.91], [5.14, 1.83, 3.16], [9.08, 5.27, 8.89], [5.04, 4.14, 5.0], [9.61, 10.31, 5.19], [8.89, 7.39, 10.51], [7.81, 8.44, 1.16], [8.69, 1.34, 3.99], [3.85, 9.66, 3.73], [3.92, 7.65, 0.87], [1.48, 8.39, 1.78], [4.31, 6.83, 5.49], [0.4, 9.11, 7.17], [2.78, 8.13, 7.47], [1.55, 2.6, 9.65], [7.12, 6.02, 5.64], [0.01, 4.53, 10.34], [9.7, 10.37, 8.14], [9.95, 7.46, 7.87], [5.88, 9.74, 10.58], [5.31, 5.42, 2.68], [1.91, 8.09, 4.65], [11.38, 0.46, 10.19], [3.95, 1.54, 10.51], [9.94, 2.68, 0.53], [9.31, 3.97, 3.86], [5.02, 3.53, 0.47], [3.11, 10.74, 0.05], [11.38, 9.1, 9.87], [2.46, 5.16, 4.68], [0.45, 6.44, 3.3], [3.02, 0.56, 4.96], [6.16, 1.58, 8.93], [9.34, 6.2, 2.63], [2.93, 5.51, 10.84], [11.15, 6.93, 0.24], [7.83, 0.43, 6.44], [8.97, 10.54, 10.92], [2.48, 0.29, 2.3], [0.03, 1.52, 3.31], [9.48, 5.33, 6.34], [2.4, 2.97, 3.04], [0.16, 4.03, 4.67], [1.15, 1.82, 0.55], [2.55, 5.32, 7.38], [6.93, 6.62, 8.55], [9.84, 2.44, 9.24], [7.52, 3.31, 2.05], [0.24, 4.1, 7.77], [6.01, 6.37, 11.23], [8.18, 8.36, 6.49]], "Ta": [[2.45, 6.99, 5.98], [1.61, 8.92, 8.74], [8.19, 6.63, 7.15], [7.45, 5.78, 10.23], [8.06, 11.12, 4.62], [9.36, 7.41, 1.11], [10.23, 2.43, 4.39], [5.16, 2.85, 9.99], [1.35, 4.27, 6.24]], "Zr": [[7.29, 10.3, 0.54], [9.35, 4.19, 1.76], [3.88, 2.36, 4.79], [9.64, 3.63, 7.66], [2.01, 4.64, 9.28], [10.37, 5.97, 4.6], [4.52, 5.68, 0.91], [1.81, 7.16, 0.14], [2.15, 0.69, 10.37], [10.57, 6.55, 9.69]]}}, "density": {"method": "The volume that VASP's r²SCAN+rVV10 gave after the learned potential's quench.", "known_error": "It was 4% from the measured density (root mean square) in 45 oxide glasses and dense films.", "g_per_cm3": 5.22}, "thermal_conductivity": {"method": "Calculated by the harmonic theory of Allen and Feldman, in r²SCAN+rVV10 without spin, by our plane-wave PAW DFT code. That relaxed the cell's atoms again at its volume, to 0.003 eV/Å, and found its force constants by perturbation theory, at 500 eV and Γ. They were interpolated to 4×4×4 wavevectors, with the long-ranged forces of the Born charges. A mode's diffusivity sums its couplings to the others by the heat flux, and we gave that sum's delta function a Gaussian's standard deviation of 1.1 meV, which is four spacings of the lower half of the modes. The modes have Bose–Einstein statistics, and the structure is frozen at every temperature. Anharmonicity, the long free paths of sound waves, any electrons' heat and a film's interfaces are left out.", "known_error": "It usually reads low, and it failed its check on films. For about 55 bulk oxide glasses at room temperature, it gave a median 0.8 of the measured value, and 0.65 to 1.1 for eight in ten. About a quarter of those were measured as diffusivities, which we multiplied by our own heat capacities. For 19 oxide and nitride films the median was 0.8 too, but that range was 0.5 to 1.6, and it predicted the changes between one laboratory's films no better than assuming none. In–Zn and In–Ga–Zn oxides read 0.45 to 0.75, and no oxide of Hf or Zr could be checked. Other temperatures are nearly unchecked, and the cold values can be much lower still, as Si₃N₄'s was at 100 K.", "at_300_k_w_per_m_k": 0.652, "along_x_y_and_z_at_300_k_w_per_m_k": [0.675, 0.612, 0.67], "by_temperature_w_per_m_k": {"100 K": 0.349, "150 K": 0.467, "200 K": 0.549, "250 K": 0.608, "300 K": 0.652, "400 K": 0.71, "500 K": 0.744, "600 K": 0.764}}, "dielectric_response": {"method": "Perturbation theory in r²SCAN+rVV10 by our DFT code, on a shifted 2×2×2 mesh, with the ions' part from the harmonic modes at Γ. One soft mode can dominate that part in a cell.", "known_error": "These weren't themselves checked against measurements. In 356 oxide cells both constants were a median 2% above those of a method in VASP, whose static constant erred by about 25% against measured oxides. That one was 1.6 to 1.8 times too high for five of nine films with much La or Zr, and only 0.4 to 0.6 of the four highest measured constants, those of Nb₂O₅, SrTa₂O₆, LaLuO₃ and a bismuth borate.", "electronic_dielectric_constant": 4.02, "static_dielectric_constant": 16.5, "mean_born_charges_e": {"Ge": 3.94, "Nb": 5.65, "O": -2.39, "Ta": 5.81, "Zr": 5.5}}, "run_times": ["r²SCAN+rVV10 relaxation, perturbation theory with a field and Allen–Feldman sums in our DFT code (102 atoms): 682 s on 16 vCPUs (AMD EPYC)."]}